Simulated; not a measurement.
{"subject": "A step of wet etching: the Si–Ge bond of SiH(GeH₃)(SiH₃)–GeH₃, attacked in water by peracetic acid, as an oxidant, with 3 further water molecules", "context": "The cluster is a free molecule that stands for one site of SiGe, with no lattice to hold it. The etchant is met in mixtures of HF, H₂O₂ and acetic acid. Clusters and etchants are crossed systematically, so this needn't be a workable etch, and one step's rate isn't a film's etch rate.", "cluster_smiles": "[SiH3][SiH:1]([GeH3])[GeH3:2]", "etchant_smiles": "[OH:3][O:4]C(C)=O", "numbered_atoms": "1 is the centre, 2 leaves it, and 3 or an atom like it attacks, and parts from 4. Protons on N, O, S and halogens are free to move, so the names are of the starting forms.", "total_charge": 0, "method": {"search": "A learned potential (OrbMol-v2), with a correction for the solvent that we fitted to DFT, searched at random for the complexes, intermediates and saddles, with protons passing directly or by way of the other molecules. It kept only paths on which the named etchant breaks the named bond, though a water may bind the centre too, and which leave the cluster's other bonds whole. So an attack by another of the molecules, on another bond or on a capping group may be faster. Most of that search ran on a quicker network that we taught to copy the potential, which then refined the lowest. All structures are closed shells, so no path by way of radicals, or of the solid's own electrons and holes, was searched.", "structures_and_vibrations": "B3LYP-D4 in PySCF, in a C-PCM continuum of water with SMD's radii (but at least 2 Å for metals), then converged the lowest candidates, followed each saddle downhill to both its ends by relaxations in short steps, and gave the vibrations, by differences of its forces. Its basis is def2-SVP on H to F, and def2-TZVP on heavier atoms without the main groups' f functions, with diffuse functions on N, chalcogens and halogens. Every structure, vibration and energy here is from DFT or beyond. ", "energies": "Final energies are single points by PySCF, in the def2-TZVPD basis with density fitting, in SMD's continuum of water at 25 °C, with SMD18's radii for Br and I and at least 2 Å for each metal. Elements past Kr have def2's scalar-relativistic core potentials, and there is no other relativity, no spin–orbit coupling and no counterpoise correction. The second continuum is C-PCM, with 1.2 times the van der Waals radii (1.32 Å for H, and at least 2.4 Å for metals) and no surface tensions. The values in a vacuum are on the same structures. There most ions with two or more negative charges don't bind their last electrons, which only the basis holds in. CCSD(T) is a composite estimate of its basis limit in a vacuum, with ωB97M-V's solvation energy added: Hartree–Fock in quadruple zeta, MP2's correlation extrapolated from triple and quadruple zeta (both by PySCF), and Psi4's DLPNO-CCSD(T) less its local MP2 in triple zeta, with its normal cut-offs, but for a tight one on pairs and looser ones on triples. The bases are jun-cc-pV(n+d)Z for H, B to F and Al to Cl, cc-pwCVnZ for the d block, and aug-cc-pwCVnZ less its highest diffuse shell for the heavier p block, with core potentials from Cu on. The d block's outer cores and the heavier p block's d shells are correlated, and other cores are frozen. On 14 small reactions of ours, the local approximation was 0.014 eV (0.6% of their mean size) from canonical CCSD(T) on average, and at most 0.04 eV (3%), and bound every complex a little too weakly.", "charges_and_bond_orders": "Charges, Wiberg's bond orders (both in intrinsic atomic orbitals) and frontier levels are ωB97M-V's in SMD. Atoms are numbered by their lines in that point's own structure, and angles are in degrees.", "free_energies": "A free energy adds to each method's energy the zero-point and thermal terms of a rigid rotor and harmonic oscillator, with Grimme's free-rotor entropy for soft modes, at 1 mol/L. Each state is the lowest arrangement that was found for it, with no symmetry number or entropy of conformers, so values are for one bond. Changes of conformer and of hydrogen bonds, the moves of protons away from an intermediate's centre or within the reactants' and products' complexes, and a metal's uptake of water are all taken to be fast.", "barriers_and_rates": "The barrier is the largest rise in free energy along the path, from the separate reactants, their complex, or any intermediate that is reached before that rise's top. B3LYP-D4, with estimated thermal terms, judges which minima off the path are so reached. But where such a minimum seemed deep enough to raise the barrier, and its way in lay within about 30 kJ/mol of that top, ωB97M-V at 25 °C settles it for all methods. Every method's barrier is along the path that is lowest by ωB97M-V, which needn't be its own lowest. Rates are Eyring's, with no tunnelling or recrossing. The continuum is that of pure water at 25 °C at every temperature, which is a rough stand-in for a hot or concentrated bath, and its own entropy is counted in the energy. Bringing molecules together costs a gas's entropy here, so a barrier from the separate reactants probably grows too fast with temperature, by roughly 15 kJ/mol in 100 K, and these rates give no reliable activation energy."}, "known_errors": "These calculations missed their check against measurements, in every method. On 31 measured rates of molecules in water, ωB97M-V's barriers are 13 kJ/mol (17%) off on average, which is over a hundredfold in rate. It orders 49 of 53 clearly different pairs of molecules' rates rightly, but its differences are about as far off as the measured ones are large. Against 19 etch rates of Si, Ge and their compounds, each taken as one site's barrier, it's 27 kJ/mol (30%) off, and orders only 16 of 21 clear pairs rightly, so it doesn't predict selectivities. Its 22 activation energies are 30 kJ/mol (51%) too low on average. No molecule tested an oxidation, fluoride's attack on Si, or any bond of Si or Ge but Si–O, and nothing tested HfO₂, ZrO₂, a low-k film or any III–V compound but AlN. For bonds of Ge, ωB97M-V rightly makes SiGe slower than Si in TMAH, but with a barrier 40 kJ/mol (46%) too high. That of Ge in H₂O₂ is 57 (83%) too high, which wrongly makes it slower than Si there, though it really etches far faster. In our oxidations by peroxides, ωB97M-V is on average 14 kJ/mol (about 12% of the barrier) above CCSD(T) at 100 highest saddles whose O–O is over 1.7 Å, by up to 49, but on average level with it at 292 shorter ones. So a barrier with a long O–O is probably too high, and its choice between two mechanisms with unlike O–O lengths is unreliable. The products' complex is the lowest oxidised form that was found, which may lie further steps beyond the last saddle. In our own tests, three new searches in place of the one, with an earlier and less thorough way of following them up, moved 102 barriers by 4 kJ/mol (6%) on average, 13 of them by over 10, and by at most 26. Converging and vibrating the structures again in a triple-zeta basis on every atom moved 21 smaller cases' barriers by 1.2 kJ/mol (1.4%) on average, and by at most 4. The forces leave out the grid's response. Adding it, on a finer grid, moved 34 structures' free energies by 0.3 kJ/mol on average (0.4% of a typical barrier), and by at most 3.", "separate_reactants": {"about": "The zero of every level is the cluster alone at 1 mol/L, and the etchant together with its waters at 1 mol/L, each in the continuum.", "cluster": {"centre": "Si2", "centre's_charge": 0.09, "centre's_neighbours": [{"atoms": "Si2–Ge4", "group": "GeH₃, which leaves", "length_ang": 2.392, "bond_order": 0.99, "charge": 0.25}, {"atoms": "Si2–Si1", "group": "SiH₃", "length_ang": 2.343, "bond_order": 1.0, "charge": 0.41, "angle_from_the_leaving_atom": 110}, {"atoms": "Si2–Ge3", "group": "GeH₃", "length_ang": 2.392, "bond_order": 0.99, "charge": 0.25, "angle_from_the_leaving_atom": 110}, {"atoms": "Si2–H8", "group": "H", "length_ang": 1.49, "bond_order": 0.96, "charge": -0.1, "angle_from_the_leaving_atom": 109}], "highest_filled_eV": -9.526, "lowest_empty_eV": 1.182}, "etchant_with_its_waters": {"molecules": "C₂H₄O₃ + 3 H₂O", "highest_filled_eV": -11.032}}, "mechanism": "oxidation in one step", "lowest_path_found": [{"point": "the reactants' complex", "molecules": "C₂H₄O₃ + Ge₂Si₂H₁₀ + 3 H₂O", "free_energy_at_25_C_kJ_per_mol": {"ωB97M-V": 22.3, "PBE0-D3(BJ)": 21.4, "r²SCAN-D4": 24.9, "LC-ωPBE-D3(BJ)": 19.6, "ωB97M-V in C-PCM": 36.8}, "energy_without_thermal_terms_by_ωB97M-V_kJ_per_mol": -31.7, "centre": "Si2", "centre's_charge": 0.07, "centre's_neighbours": [{"atoms": "Si2–Ge4", "group": "GeH₃, which leaves", "length_ang": 2.392, "bond_order": 0.99, "charge": 0.24}, {"atoms": "Si2–Si1", "group": "SiH₃", "length_ang": 2.342, "bond_order": 1.0, "charge": 0.42, "angle_from_the_leaving_atom": 110}, {"atoms": "Si2–Ge3", "group": "GeH₃", "length_ang": 2.392, "bond_order": 0.99, "charge": 0.24, "angle_from_the_leaving_atom": 108}, {"atoms": "Si2–H16", "group": "H", "length_ang": 1.486, "bond_order": 0.95, "charge": -0.1, "angle_from_the_leaving_atom": 110}], "imaginary_modes_counted_as_real_per_cm": ["10i"]}, {"point": "saddle 1", "what": "Between the two ends of its descents, Si2–O5 forms, Ge4–O5 forms, Si2–Ge4 breaks, O5–O6 breaks and H29 moves from O5 to O11.", "unstable_mode_per_cm": "503i", "that_mode_mostly_changes": ["O5–O6", "Ge4–O5"], "free_energy_at_25_C_kJ_per_mol": {"ωB97M-V": 121.9, "PBE0-D3(BJ)": 108.4, "r²SCAN-D4": 79.3, "LC-ωPBE-D3(BJ)": 143.9, "ωB97M-V in C-PCM": 134.9}, "energy_without_thermal_terms_by_ωB97M-V_kJ_per_mol": 71.3, "centre": "Si2", "centre's_charge": 0.45, "centre's_neighbours": [{"atoms": "Si2–Ge4", "group": "GeH₃, which leaves", "length_ang": 2.486, "bond_order": 0.76, "charge": 0.2}, {"atoms": "Si2–Si1", "group": "SiH₃", "length_ang": 2.345, "bond_order": 0.97, "charge": 0.35, "angle_from_the_leaving_atom": 115}, {"atoms": "Si2–Ge3", "group": "GeH₃", "length_ang": 2.512, "bond_order": 0.77, "charge": 0.05, "angle_from_the_leaving_atom": 89}, {"atoms": "Si2–O5", "group": "O(O)", "length_ang": 1.829, "bond_order": 0.43, "charge": -0.53, "hydrogen_bonds_accepted": 1, "angle_from_the_leaving_atom": 74}, {"atoms": "Si2–H16", "group": "H", "length_ang": 1.494, "bond_order": 0.89, "charge": -0.16, "angle_from_the_leaving_atom": 129}], "other_changing_bonds": [{"atoms": "Ge4–O5", "length_ang": 2.647, "bond_order": 0.14}, {"atoms": "O5–O6", "length_ang": 1.626, "bond_order": 0.76}, {"atoms": "O5–H29", "length_ang": 1.569, "bond_order": 0.16}, {"atoms": "O11–H29", "length_ang": 1.021, "bond_order": 0.67}]}, {"point": "the products' complex", "molecules": "Ge₂Si₂H₁₀O + C₂H₄O₂ + 3 H₂O", "free_energy_at_25_C_kJ_per_mol": {"ωB97M-V": -390.3, "PBE0-D3(BJ)": -369.7, "r²SCAN-D4": -373.3, "LC-ωPBE-D3(BJ)": -386.9, "ωB97M-V in C-PCM": -376.2}, "energy_without_thermal_terms_by_ωB97M-V_kJ_per_mol": -453.6, "centre": "Si2", "centre's_charge": 0.7, "centre's_neighbours": [{"atoms": "Si2–Ge4", "group": "GeH₃(O), which leaves", "length_ang": 3.173, "bond_order": 0, "charge": 0.81}, {"atoms": "Si2–Si1", "group": "SiH₃", "length_ang": 2.349, "bond_order": 0.97, "charge": 0.37}, {"atoms": "Si2–Ge3", "group": "GeH₃", "length_ang": 2.399, "bond_order": 0.95, "charge": 0.18}, {"atoms": "Si2–O5", "group": "O(Ge)", "length_ang": 1.659, "bond_order": 0.76, "charge": -0.95, "hydrogen_bonds_accepted": 1}, {"atoms": "Si2–H16", "group": "H", "length_ang": 1.493, "bond_order": 0.9, "charge": -0.16}]}], "barrier": {"at_25_C_kJ_per_mol": {"ωB97M-V": 121.9, "PBE0-D3(BJ)": 108.4, "r²SCAN-D4": 79.3, "LC-ωPBE-D3(BJ)": 143.9, "ωB97M-V in C-PCM": 134.9}, "range_over_the_methods_kJ_per_mol": 64.6, "that_range_as_percent_of_ωB97M-V's_barrier": 53, "by_ωB97M-V_it_runs": "from the separate reactants to saddle 1", "its_parts_by_ωB97M-V_kJ_per_mol": {"energy_in_a_vacuum": 111.1, "the_continuum": -39.8, "zero_point_energy": -2.2, "thermal_enthalpy": 1.7, "minus_T_times_entropy": 51.1}, "the_same_rise_by_the_structures'_B3LYP-D4_kJ_per_mol": 108.4}, "rates": [{"celsius": 25, "barrier_by_ωB97M-V_kJ_per_mol": 121.9, "log10_of_the_rate_per_second_with_1_mol_per_L_of_etchant": {"ωB97M-V": -8.6, "PBE0-D3(BJ)": -6.2, "r²SCAN-D4": -1.1, "LC-ωPBE-D3(BJ)": -12.4, "ωB97M-V in C-PCM": -10.8}, "log10_of_the_dilute_rate_constant_from_the_separate_reactants_by_ωB97M-V_L_per_mol_s": -8.6}, {"celsius": 80, "barrier_by_ωB97M-V_kJ_per_mol": 131.8, "log10_of_the_rate_per_second_with_1_mol_per_L_of_etchant": {"ωB97M-V": -6.6, "PBE0-D3(BJ)": -4.6, "r²SCAN-D4": -0.3, "LC-ωPBE-D3(BJ)": -9.9, "ωB97M-V in C-PCM": -8.6}}], "another_path": {"mechanism": "oxidation in several steps", "points": ["the reactants' complex", {"point": "held point 1", "what": "No clearly lower saddle was found for this part, in which Si2–O5 forms, while H30 moves from O12 to O11 and H32 moves from O5 to O12. So B3LYP-D4 held that bond at a series of lengths, and relaxed each structure from its neighbour, starting from an arrangement that the learned potential had searched for. This is that scan's highest point.", "scan's_lengths_ang": [2.0, 2.16, 2.35, 2.51], "scan's_B3LYP-D4_energies_above_a_minimum_with_the_bond_whole_kJ_per_mol": [0.0, 0.5, -30.3, -41.8], "free_energy_at_25_C_kJ_per_mol": {"ωB97M-V": 92.9, "PBE0-D3(BJ)": 88.9, "r²SCAN-D4": 80.1, "LC-ωPBE-D3(BJ)": 96.9, "ωB97M-V in C-PCM": 103.8}, "energy_without_thermal_terms_by_ωB97M-V_kJ_per_mol": 42.5, "note": "By ωB97M-V, with the thermal terms, it lies under a neighbouring minimum, and so is no barrier from that side.", "centre": "Si2", "centre's_charge": 0.3, "centre's_neighbours": [{"atoms": "Si2–Ge4", "group": "GeH₃, which leaves", "length_ang": 2.401, "bond_order": 0.95, "charge": 0.21}, {"atoms": "Si2–Si1", "group": "SiH₃", "length_ang": 2.338, "bond_order": 0.98, "charge": 0.38, "angle_from_the_leaving_atom": 118}, {"atoms": "Si2–Ge3", "group": "GeH₃", "length_ang": 2.486, "bond_order": 0.83, "charge": 0.07, "angle_from_the_leaving_atom": 96}, {"atoms": "Si2–O5", "group": "O(O)", "length_ang": 2.163, "bond_order": 0.22, "charge": -0.53, "hydrogen_bonds_accepted": 1, "angle_from_the_leaving_atom": 82}, {"atoms": "Si2–H16", "group": "H", "length_ang": 1.486, "bond_order": 0.92, "charge": -0.13, "angle_from_the_leaving_atom": 121}], "other_imaginary_modes_counted_as_real_per_cm": ["28i"]}, {"point": "intermediate 1", "what": "an adduct", "molecules": "Ge₂Si₂C₂H₁₃O₃⁻ + H₃O⁺ + 2 H₂O", "free_energy_at_25_C_kJ_per_mol": {"ωB97M-V": 93.5, "PBE0-D3(BJ)": 90.0, "r²SCAN-D4": 80.3, "LC-ωPBE-D3(BJ)": 99.9, "ωB97M-V in C-PCM": 104.0}, "energy_without_thermal_terms_by_ωB97M-V_kJ_per_mol": 39.5, "centre": "Si2", "centre's_charge": 0.36, "centre's_neighbours": [{"atoms": "Si2–Ge4", "group": "GeH₃, which leaves", "length_ang": 2.405, "bond_order": 0.94, "charge": 0.19}, {"atoms": "Si2–Si1", "group": "SiH₃", "length_ang": 2.34, "bond_order": 0.98, "charge": 0.36, "angle_from_the_leaving_atom": 118}, {"atoms": "Si2–Ge3", "group": "GeH₃", "length_ang": 2.529, "bond_order": 0.76, "charge": 0.02, "angle_from_the_leaving_atom": 92}, {"atoms": "Si2–O5", "group": "O(O)", "length_ang": 2.003, "bond_order": 0.29, "charge": -0.53, "hydrogen_bonds_accepted": 1, "angle_from_the_leaving_atom": 84}, {"atoms": "Si2–H16", "group": "H", "length_ang": 1.489, "bond_order": 0.91, "charge": -0.14, "angle_from_the_leaving_atom": 122}]}, {"point": "saddle 2", "what": "Between the two ends of its descents, Ge4–O5 forms, Si2–Ge4 breaks, O5–O6 breaks, H28 moves from O10 to O6 and H29 moves from O11 to O10.", "unstable_mode_per_cm": "490i", "that_mode_mostly_changes": ["O5–O6", "Ge4–O5"], "free_energy_at_25_C_kJ_per_mol": {"ωB97M-V": 122.6, "PBE0-D3(BJ)": 108.2, "r²SCAN-D4": 78.0, "LC-ωPBE-D3(BJ)": 142.9, "ωB97M-V in C-PCM": 132.0}, "energy_without_thermal_terms_by_ωB97M-V_kJ_per_mol": 70.1, "centre": "Si2", "centre's_charge": 0.45, "centre's_neighbours": [{"atoms": "Si2–Ge4", "group": "GeH₃, which leaves", "length_ang": 2.495, "bond_order": 0.75, "charge": 0.19}, {"atoms": "Si2–Si1", "group": "SiH₃", "length_ang": 2.343, "bond_order": 0.97, "charge": 0.35, "angle_from_the_leaving_atom": 116}, {"atoms": "Si2–Ge3", "group": "GeH₃", "length_ang": 2.504, "bond_order": 0.78, "charge": 0.06, "angle_from_the_leaving_atom": 90}, {"atoms": "Si2–O5", "group": "O(O)", "length_ang": 1.819, "bond_order": 0.44, "charge": -0.54, "hydrogen_bonds_accepted": 1, "angle_from_the_leaving_atom": 73}, {"atoms": "Si2–H16", "group": "H", "length_ang": 1.497, "bond_order": 0.88, "charge": -0.16, "angle_from_the_leaving_atom": 130}], "other_changing_bonds": [{"atoms": "Ge4–O5", "length_ang": 2.609, "bond_order": 0.15}, {"atoms": "O5–O6", "length_ang": 1.616, "bond_order": 0.76}, {"atoms": "O10–H29", "length_ang": 1.438, "bond_order": 0.24}, {"atoms": "O11–H29", "length_ang": 1.061, "bond_order": 0.59}], "other_imaginary_modes_counted_as_real_per_cm": ["23i"]}, "the products' complex"], "barrier_at_25_C_kJ_per_mol": {"ωB97M-V": 122.6, "PBE0-D3(BJ)": 108.2, "r²SCAN-D4": 80.3, "LC-ωPBE-D3(BJ)": 142.9, "ωB97M-V in C-PCM": 132.0}}, "net_reaction": {"about": "That bond's reaction with the neutral reagent, between separate molecules in the continuum with no explicit water, each at 1 mol/L but for water, which is pure. The path's own products may differ from these, as by taking up water. Against eight measured equilibria, ωB97M-V's net reactions are 28 kJ/mol (109%) too favourable for the four in which HF replaces a borate's OH, and 6 (47%) off on average for the rest.", "smiles": "CC(=O)OO + [SiH3][SiH]([GeH3])[GeH3] >> CC(=O)O + [SiH3][SiH]([GeH3])[O][GeH3]", "free_energy_at_25_C_kJ_per_mol": {"ωB97M-V": -409.5, "PBE0-D3(BJ)": -386.0, "r²SCAN-D4": -389.6, "LC-ωPBE-D3(BJ)": -404.3, "CCSD(T)": -412.8, "ωB97M-V in C-PCM": -404.6}, "energy_without_thermal_terms_by_ωB97M-V_kJ_per_mol": -414.2}, "starts_in_the_search": 6784, "series": ["SiH–GeH₃, with SiH₃ or GeH₃ on the centre, in which what changes is the number of GeH₃ groups on the centre", "SiH(GeH₃)(SiH₃)–GeH₃ with each etchant"], "structures_ang": {"the separate cluster": ["Si -1.937 -0.608 0.933", "Si -0.317 0.484 -0.358", "Ge 1.332 1.467 1.070", "Ge 0.727 -1.076 -1.842", "H -2.601 0.336 1.872", "H -1.293 -1.685 1.732", "H -2.983 -1.226 0.074", "H -0.971 1.559 -1.157", "H 0.694 2.475 2.049", "H 2.033 0.369 1.898", "H 2.407 2.207 0.246", "H 1.813 -0.384 -2.692", "H 1.397 -2.203 -1.029", "H -0.302 -1.716 -2.797"], "the reactants' complex": ["Si -1.394 2.721 1.802", "Si -0.552 0.576 1.383", "Ge -1.911 -1.092 2.427", "Ge 1.672 0.373 2.240", "O 1.901 -1.266 -2.104", "O 2.160 0.000 -1.493", "C 1.415 1.001 -2.008", "C 1.805 2.315 -1.404", "O 0.562 0.839 -2.858", "O -1.801 -2.611 -1.018", "O 0.791 -2.718 -0.253", "O -1.347 -1.170 -3.298", "H -1.389 2.988 3.265", "H -0.560 3.757 1.135", "H -2.790 2.856 1.307", "H -0.547 0.335 -0.083", "H -3.228 -1.301 1.646", "H -2.264 -0.678 3.870", "H -1.170 -2.444 2.482", "H 2.269 -1.006 1.886", "H 1.640 0.492 3.779", "H 2.615 1.464 1.695", "H 1.479 -1.790 -1.341", "H 0.894 2.819 -1.051", "H 2.253 2.934 -2.198", "H 2.517 2.195 -0.580", "H -2.442 -2.125 -0.478", "H -1.683 -2.068 -1.837", "H 0.944 -2.410 0.653", "H -0.190 -2.663 -0.405", "H -0.595 -0.554 -3.159", "H -1.055 -1.767 -4.003"], "saddle 1": ["Si 2.582 1.451 -1.225", "Si 0.804 1.488 0.304", "Ge 0.859 3.979 0.617", "Ge -1.459 1.695 -0.704", "O 0.203 -0.221 0.054", "O 1.276 -1.377 0.449", "C 1.360 -2.313 -0.474", "C 2.481 -3.281 -0.189", "O 0.637 -2.395 -1.462", "O -2.085 -2.821 -0.968", "O -1.753 -1.469 1.175", "O -3.774 0.002 1.803", "H 3.773 2.161 -0.678", "H 2.181 2.173 -2.466", "H 3.025 0.088 -1.634", "H 1.192 1.258 1.729", "H -0.307 4.556 1.478", "H 0.851 4.865 -0.665", "H 2.146 4.423 1.382", "H -2.383 2.360 0.348", "H -1.246 2.726 -1.840", "H -2.237 0.503 -1.304", "H -2.209 -3.777 -0.859", "H 2.844 -3.207 0.844", "H 2.137 -4.302 -0.407", "H 3.308 -3.039 -0.877", "H -1.157 -2.712 -1.276", "H -1.999 -2.062 0.371", "H -0.994 -0.885 0.820", "H -2.547 -0.872 1.415", "H -3.656 0.908 1.472", "H -3.857 0.096 2.767"], "the products' complex": ["Si 1.921 2.657 0.213", "Si 0.199 1.936 -1.211", "Ge 1.117 0.715 -3.061", "Ge -2.491 0.286 -0.880", "O -0.908 1.048 -0.353", "O 1.354 -1.431 0.352", "C 0.325 -2.207 0.080", "C 0.361 -2.814 -1.292", "O -0.597 -2.402 0.871", "O 1.350 -0.308 2.699", "O -0.880 1.189 2.433", "O -2.015 -1.267 2.975", "H 1.392 3.337 1.426", "H 2.766 3.623 -0.541", "H 2.780 1.524 0.643", "H -0.477 3.140 -1.781", "H 2.182 -0.307 -2.615", "H 1.790 1.700 -4.042", "H 0.021 -0.048 -3.836", "H -3.209 1.347 -1.727", "H -2.131 -0.965 -1.688", "H -3.206 -0.023 0.437", "H 2.151 0.231 2.787", "H -0.268 -3.712 -1.328", "H -0.047 -2.073 -1.999", "H 1.391 -3.042 -1.599", "H 1.305 -1.012 1.280", "H 0.593 0.338 2.664", "H -0.920 1.203 1.451", "H -1.422 0.403 2.679", "H -1.490 -1.683 2.255", "H -2.939 -1.384 2.708"], "held point 1": ["Si 1.636 0.981 -2.097", "Si 0.857 1.659 0.001", "Ge 1.611 4.016 -0.238", "Ge -1.475 2.182 0.221", "O 0.124 -0.346 0.349", "O 1.244 -1.240 0.484", "C 1.100 -2.395 -0.164", "C 2.327 -3.250 -0.044", "O 0.097 -2.712 -0.788", "O -2.440 -1.769 -1.029", "O -3.257 -1.750 1.369", "O -1.294 -0.780 2.467", "H 3.069 1.353 -2.273", "H 0.869 1.718 -3.140", "H 1.512 -0.471 -2.395", "H 1.690 1.384 1.200", "H 1.192 4.732 -1.558", "H 3.160 4.203 -0.186", "H 1.086 4.971 0.879", "H -2.453 1.061 -0.197", "H -1.814 2.554 1.685", "H -1.803 3.420 -0.645", "H -1.478 -1.990 -0.945", "H 2.793 -3.316 -1.040", "H 3.049 -2.838 0.671", "H 2.025 -4.264 0.258", "H -2.464 -0.844 -1.324", "H -2.965 -1.787 0.368", "H -3.396 -2.664 1.672", "H -2.402 -1.321 1.915", "H -1.507 0.080 2.863", "H -0.696 -0.577 1.665"], "intermediate 1": ["Si 1.606 0.954 -2.105", "Si 0.840 1.548 0.026", "Ge 1.563 3.951 -0.291", "Ge -1.467 2.175 0.279", "O 0.171 -0.300 0.409", "O 1.282 -1.216 0.529", "C 1.111 -2.360 -0.137", "C 2.314 -3.247 -0.017", "O 0.105 -2.641 -0.770", "O -2.370 -1.586 -1.073", "O -3.256 -1.800 1.267", "O -1.315 -0.885 2.513", "H 3.012 1.404 -2.313", "H 0.774 1.662 -3.119", "H 1.555 -0.498 -2.431", "H 1.754 1.392 1.191", "H 1.161 4.665 -1.623", "H 3.113 4.158 -0.237", "H 1.045 4.947 0.799", "H -2.530 1.056 0.188", "H -1.678 2.878 1.643", "H -1.812 3.218 -0.811", "H -1.418 -1.842 -0.971", "H 2.785 -3.313 -1.011", "H 3.041 -2.861 0.708", "H 1.983 -4.255 0.271", "H -2.360 -0.634 -1.265", "H -2.928 -1.736 0.267", "H -3.377 -2.741 1.486", "H -2.451 -1.415 1.861", "H -1.539 -0.065 2.982", "H -0.714 -0.610 1.754"], "saddle 2": ["Si 1.524 2.826 0.423", "Si 1.137 0.972 -0.957", "Ge 1.925 2.102 -3.048", "Ge -1.158 0.797 -1.920", "O 0.153 -0.070 0.162", "O 0.979 -0.673 1.414", "C 1.029 -1.987 1.406", "C 1.868 -2.531 2.535", "O 0.469 -2.711 0.586", "O -1.868 0.630 1.800", "O -3.390 -1.224 1.104", "O -2.014 -2.580 -0.489", "H 2.904 3.363 0.253", "H 1.334 2.548 1.876", "H 0.586 3.928 0.065", "H 2.272 -0.003 -0.988", "H 1.587 1.344 -4.370", "H 3.479 2.255 -3.089", "H 1.386 3.543 -3.302", "H -1.298 2.014 -2.872", "H -2.415 0.797 -1.023", "H -1.238 -0.472 -2.806", "H -1.079 -2.543 -0.163", "H 1.239 -3.201 3.140", "H 2.682 -3.130 2.097", "H 2.287 -1.738 3.165", "H -1.093 0.472 1.197", "H -1.531 0.500 2.700", "H -2.776 -0.423 1.432", "H -4.154 -0.843 0.637", "H -2.829 -1.788 0.406", "H -1.997 -2.174 -1.371"]}, "run_times": ["search by a learned potential (OrbMol-v2) plus a model of solvation (32 atoms): 1,346 s on 32 vCPUs (AMD EPYC).", "convergence of saddles, with the descents to their ends, by B3LYP-D4 in C-PCM water, in PySCF, 5 runs (32 atoms): 1,202 to 6,135 s each on 16 vCPUs (AMD EPYC, Intel Xeon).", "relaxation of the lowest candidates by B3LYP-D4 in C-PCM water, in PySCF, 3 runs (32 atoms): 592 to 1,082 s each on 16 vCPUs (AMD EPYC, Intel Xeon).", "vibrations by B3LYP-D4 in C-PCM water, in PySCF, 6 runs (32 atoms): 1,012 to 1,722 s each on 32 vCPUs (AMD EPYC, Intel Xeon).", "def2-TZVPD single points in PySCF, in four functionals in SMD water, and in ωB97M-V also in C-PCM and a vacuum, 8 runs (32 atoms): 865 to 1,285 s each on 8 vCPUs (AMD EPYC, Intel Xeon).", "search by a learned potential (OrbMol-v2) plus a model of solvation, 5 runs (14 to 32 atoms): 23 to 733 s each on 16 vCPUs (AMD EPYC, Intel Xeon).", "relaxed scan of a bond by B3LYP-D4 in C-PCM water, in PySCF (32 atoms): 1,581 s on 16 vCPUs (AMD EPYC).", "relaxation of the lowest candidates by B3LYP-D4 in C-PCM water, in PySCF, 4 runs (8 to 18 atoms): 26 to 246 s each on 4 vCPUs (AMD EPYC).", "vibrations by B3LYP-D4 in C-PCM water, in PySCF, 3 runs (14 to 18 atoms): 206 to 217 s each on 16 vCPUs (AMD EPYC).", "search by a learned potential (OrbMol-v2) plus a model of solvation, 2 runs (8 to 9 atoms): 22 to 279 s each on 4 vCPUs (AMD EPYC).", "vibrations by B3LYP-D4 in C-PCM water, in PySCF, 2 runs (8 to 9 atoms): 50 to 58 s each on 4 vCPUs (AMD EPYC).", "relaxation of the lowest candidates by B3LYP-D4 in C-PCM water, in PySCF (15 atoms): 227 s on 8 vCPUs (AMD EPYC).", "def2-TZVPD single points in PySCF, in four functionals in SMD water, and in ωB97M-V also in C-PCM and a vacuum, 5 runs (8 to 18 atoms): 44 to 325 s each on 4 vCPUs (AMD EPYC)."]}